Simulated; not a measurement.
{"formula": "NaAlGe", "space_group": "P4/nmm", "property": "relaxed structure and formation energy", "method": {"name": "r²SCAN", "program": "dft", "known_error": "On alloys and other crystals with few anions or none in our tests, it missed measured formation enthalpies by 0.05 eV per atom and volumes by 1.5% on average. Its competing phases and elements may have used one too. Put on one zero, their energies agreed within 0.13 meV per atom in nine of ten, but about one magnetic run in fifty ended in another state."}, "notes": ["The hull is built from a list of measured and predicted phases of these elements, in the same method. Most of those were relaxed by a learned potential and then loosely by DFT, which in a few left the potential's cell as it was.", "The formation energy is relative to bcc Na, fcc Al and diamond Ge."], "caution": "Some of these results are doubtful; see the notes after them.", "values": {"formation_energy_eV_per_atom": -0.261, "energy_above_hull_meV_per_atom": 0, "cohesive_energy_eV_per_atom": 3.11, "band_gap_eV": 0.0, "states_at_fermi_level_per_eV_per_atom": 0.1, "unenhanced_sommerfeld_coefficient_mJ_per_K2_per_mol_of_atoms": 0.24, "density_g_per_cm3": 3.22, "volume_Å3_per_atom": 21.06, "magnetic_order": "none", "dimensions_of_bonding": 3, "is_polar": false, "nearest_neighbours_Å": {"Al–Ge": 2.6, "Na–Ge": 3.13}, "neighbours": {"Na": "5 Ge at 3.13 Å, 4 Al at 3.37 Å and 4 Na at 3.57 Å", "Al": "4 Ge at 2.60 Å, 4 Al at 2.93 Å and 4 Na at 3.37 Å", "Ge": "4 Al at 2.60 Å and 5 Na at 3.13 Å"}, "lowest_mixture_of_other_formulas": [{"formula": "NaGe", "space_group": "P2_1/c", "share_of_atoms": 0.667, "formation_energy_eV_per_atom": -0.212, "structure_is_from": "the Materials Project"}, {"formula": "Al", "share_of_atoms": 0.333}], "energy_above_that_mixture_meV_per_atom": -120}, "measured": ["Measured at an unlisted temperature: a = 4.164 Å and c = 7.427 Å (Zeitschrift für Naturforschung B 34, 352, 1979; COD 7221266). The relaxed volume is 1.9% smaller. In the measured cell, the relaxed fractional coordinates put every atom within 0.16 Å of its measured place.", "Measured: Sommerfeld coefficient 0.147 mJ/(K²·mol of atoms) (heat capacity).", "Measured: volume 21.46 Å³/atom (diffraction)."], "structure": {"origin_choice": 2, "cell": {"a": 4.144, "c": 7.357}, "sites": [["Na", "2c", 0.25, 0.25, 0.3614], ["Al", "2a", 0.75, 0.25, 0], ["Ge", "2c", 0.25, 0.25, 0.7863]], "relaxed_in": "r²SCAN", "before_relaxation": {"source": "a measured one from the Crystallography Open Database", "space_group": "P4/nmm", "origin_choice": 2, "cell": {"a": 4.164, "c": 7.427}, "sites": [["Na", "2c", 0.25, 0.25, 0.382], ["Al", "2a", 0.75, 0.25, 0], ["Ge", "2c", 0.25, 0.25, 0.783]]}}, "notes_on_the_results": {"notes": ["DFT reaches this structure both by itself and after a learned potential has taken the relaxation's first steps. No distortion of lower symmetry was looked for, except any that an order of spins or orbitals brings, so the crystal may be unstable against one.", "The states at the Fermi level are averaged over about 0.1 eV. Its bands overlap so little that this average may be what gives it most of them, so they and the Sommerfeld coefficient are only rough.", "Learned potentials relaxed some other structures of this formula and put them higher, and DFT didn't calculate them. The nearest is in space group F-43m, and is estimated to lie about 150 meV per atom higher.", "The relaxed crystal is itself among the listed phases, one from the Materials Project, and the Materials Project or the COD lists a sample in its space group.", "No moments survive from a start with parallel spins.", "It has no gap, as the valence and conduction bands overlap, by at least 0.17 eV.", "Its bands, in r²SCAN, touch or overlap only slightly, and that functional can close a real gap."]}, "run_times": {"relaxation_and_ground_state": ["r²SCAN single point, 5 runs (6 atoms): from 6 s (294 k-points, light settings) to 9 s (294 k-points, spin-polarised, light settings) on 4 vCPUs (AMD EPYC), summing to 40 s.", "r²SCAN relaxation, 2 runs (6 atoms): 10 s (128 k-points, 4 steps) and 14 s (294 k-points, 6 steps) on 4 vCPUs (Intel Xeon).", "r²SCAN single point with band energies, 3 runs (6 atoms, 384 k-points): from 8 s (bands at 160 k-points) to 8 s (bands at 27 k-points) on 4 vCPUs (AMD EPYC), summing to 24 s.", "r²SCAN single point with band energies (6 atoms, 384 k-points, bands at 538 k-points): 7 s on 16 vCPUs (AMD EPYC).", "Together these used 7.7 vCPU-minutes."]}}